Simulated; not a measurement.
{"series": "Mg in place of the X (X is the site's own atom), at the dangling bond that H160 leaves in a stack of Si₃N₄ on the polar faces of Al₀.₂₅Ga₀.₇₅N, and in stacks of the same bonding, by the channel's share of Al", "what_changes": "the channel's share of Al", "about": "These values are gathered from the members' own records, and the series may have further members that aren't given here. A pair of members is compared in the methods that have both. The methods disagree on it if two put it in opposite orders, each by more than any stated margin, and it's otherwise too close to tell if one is within that margin. Signs are counted likewise. A percentage is null where the mean size is within the margin. Agreement between methods doesn't show that they're right.", "quantities": [{"quantity": "the energy that passivation takes up, in eV, with atoms exchanged with their elements and the Fermi level at mid-gap in the material that each member names", "methods_and_checks": [{"for": ["0%: a dangling bond on Ga, backed by three N, with GaN"], "about": "Plane-wave PAW DFT, with waves that fade out about a cutoff of 510 eV and end at 561, the one k-point (¼, ¼, ¼) and 0.01 eV of Gaussian smearing. The meta-GGA r²SCAN and the screened hybrid HSE06 each relaxed all the atoms, at a fixed lattice. The learned potential PET-MAD proposed the forms. Each defect is in its lowest held charge, and a group such as OH is whole unless a note says otherwise. A layer's band edges are calculated apart, in the same functional on a k-mesh, and lined up by the potential at its inner atoms. They are the bulk material's, and lack a thin layer's confinement, though a monolayer's are those of the lone sheet. A crystal's have r²SCAN's shift from spin–orbit coupling, which nothing else has, and a glass's lie in the tails of its bands. Against 10 measured activation energies of H₂'s reaction with dangling bonds and of the H's loss, with zero-point terms, HSE06 was 0.35 eV off on average (16% of their size). That missed our marks, but beat predicting no change between like cases. The others' mean misses were: HISS 0.36 eV (17%), r²SCAN 0.39 eV (18%). At the Si and Ge of a channel, its barriers counted from H₂ in the gas were on average 0.33 eV too low (21%), and its energies to free an H atom 0.48 eV too high (18%). Some of the measured barriers count from H₂ dissolved in the oxide, which could move that first error by 0.1 eV (6%) either way. Those are all in Si, SiGe, SiC or SiO₂, and no other material's, passivant's or step's energy was checked. r²SCAN's anharmonic X–H stretches were on average 2.6% from 12 measured ones, some of them on free surfaces. That failed our check, as it did no better between like cases than predicting no change. Against 10 measured levels of dangling bonds at Si and SiC under SiO₂, HSE06 was 0.58 eV off on average (28% of the gap). That failed our check, as it did no better between like cases than predicting no change. On Si its +1/0 levels were on average 0.31 eV too low (28%), and its 0/−1 levels 0.13 eV too high (12%). On SiC those of a C adatom over a second-layer C, which may not be the measured centre, were 2.01 eV too high (62%). On the hollow site, which was tried afterwards, its +1/0 level was 0.43 eV too low (13%), and its 0/−1 level 0.92 eV too high (28%). Against 46 measured levels of main-group defects in bulk crystals, placed in the middle of such stacks' channels, HSE06 gave a value for 43, and was 0.13 eV off on average (7% of the gap). That missed our marks, but beat predicting no change between like cases. Against 24 measured levels of transition metals placed likewise, HSE06 was 0.18 eV off on average (13% of the gap). That passed our check. Against 9 measured levels in insulators, which are less surely assigned, HSE06 gave a value for 7, and was 0.54 eV off on average (8% of the insulator's calculated gap), mostly too low. That missed our marks, but beat predicting no change between like cases. Against 36 measured valence offsets at insulators, HSE06 was 0.73 eV off on average (36% of their size), mostly too low. That missed our marks, but beat predicting no change between like cases. HSE06's isotropic hyperfine couplings were a median of 22% from 9 measured ones. That missed our marks, but beat predicting no change between like cases. For Si₃N₄ on the polar faces of GaN, the HSE06 barrier for holes from amorphous Si₃N₄ into GaN, at its (0001) face, is 0.10 eV (23%) over the median of 4 laboratories' measurements, which span 1.6 eV. For Si₃N₄ on the polar faces of GaN, the HSE06 barrier for holes from GaN into amorphous Si₃N₄, at its (000-1) face, is 0.51 eV (11% of the latter layer's calculated gap) under the median of 2 laboratories' measurements. At the nitride's K centre (a dangling bond on Si with three N behind it), HSE06 had the neutral's spin on that Si, as measured, at 6 of 6 sites, and the measured negative U at 2 of 6 sites (with no value at 1). The mean of its two levels was 1.22 eV too low (27% of the gap). This is no independent check. "}, {"for": ["25%: a dangling bond on Ga, backed by three N, with Al₀.₂₅Ga₀.₇₅N"], "about": "Plane-wave PAW DFT, with waves that fade out about a cutoff of 510 eV and end at 561, the one k-point (¼, ¼, ¼) and 0.01 eV of Gaussian smearing. The meta-GGA r²SCAN and the screened hybrid HSE06 each relaxed all the atoms, at a fixed lattice. The learned potential PET-MAD proposed the forms. Each defect is in its lowest held charge, and a group such as OH is whole unless a note says otherwise. A layer's band edges are calculated apart, in the same functional on a k-mesh, and lined up by the potential at its inner atoms. They are the bulk material's, and lack a thin layer's confinement, though a monolayer's are those of the lone sheet. A crystal's have r²SCAN's shift from spin–orbit coupling, which nothing else has, and a glass's lie in the tails of its bands. Against 10 measured activation energies of H₂'s reaction with dangling bonds and of the H's loss, with zero-point terms, HSE06 was 0.35 eV off on average (16% of their size). That missed our marks, but beat predicting no change between like cases. The others' mean misses were: HISS 0.36 eV (17%), r²SCAN 0.39 eV (18%). At the Si and Ge of a channel, its barriers counted from H₂ in the gas were on average 0.33 eV too low (21%), and its energies to free an H atom 0.48 eV too high (18%). Some of the measured barriers count from H₂ dissolved in the oxide, which could move that first error by 0.1 eV (6%) either way. Those are all in Si, SiGe, SiC or SiO₂, and no other material's, passivant's or step's energy was checked. r²SCAN's anharmonic X–H stretches were on average 2.6% from 12 measured ones, some of them on free surfaces. That failed our check, as it did no better between like cases than predicting no change. Against 10 measured levels of dangling bonds at Si and SiC under SiO₂, HSE06 was 0.58 eV off on average (28% of the gap). That failed our check, as it did no better between like cases than predicting no change. On Si its +1/0 levels were on average 0.31 eV too low (28%), and its 0/−1 levels 0.13 eV too high (12%). On SiC those of a C adatom over a second-layer C, which may not be the measured centre, were 2.01 eV too high (62%). On the hollow site, which was tried afterwards, its +1/0 level was 0.43 eV too low (13%), and its 0/−1 level 0.92 eV too high (28%). Against 46 measured levels of main-group defects in bulk crystals, placed in the middle of such stacks' channels, HSE06 gave a value for 43, and was 0.13 eV off on average (7% of the gap). That missed our marks, but beat predicting no change between like cases. Against 24 measured levels of transition metals placed likewise, HSE06 was 0.18 eV off on average (13% of the gap). That passed our check. Against 9 measured levels in insulators, which are less surely assigned, HSE06 gave a value for 7, and was 0.54 eV off on average (8% of the insulator's calculated gap), mostly too low. That missed our marks, but beat predicting no change between like cases. Against 36 measured valence offsets at insulators, HSE06 was 0.73 eV off on average (36% of their size), mostly too low. That missed our marks, but beat predicting no change between like cases. HSE06's isotropic hyperfine couplings were a median of 22% from 9 measured ones. That missed our marks, but beat predicting no change between like cases. For Si₃N₄ on the polar faces of Al₀.₂₅Ga₀.₇₅N, the HSE06 barrier for holes from Al₀.₂₅Ga₀.₇₅N into amorphous Si₃N₄, at its (0001) face, is 0.83 eV (19% of the latter layer's calculated gap) under one laboratory's measurement. For Si₃N₄ on the polar faces of Al₀.₂₅Ga₀.₇₅N, the HSE06 barrier for electrons from Al₀.₂₅Ga₀.₇₅N into amorphous Si₃N₄, at its (0001) face, is 0.70 eV (94%) over one laboratory's measurement. At the nitride's K centre (a dangling bond on Si with three N behind it), HSE06 had the neutral's spin on that Si, as measured, at 6 of 6 sites, and the measured negative U at 2 of 6 sites (with no value at 1). The mean of its two levels was 1.22 eV too low (27% of the gap). This is no independent check. "}], "members": [{"member": "0%: a dangling bond on Ga, backed by three N, with GaN", "note": "At mid-gap HSE06 has the charge +1 when bare, and 0 with the passivant. Bare: In HSE06's charge −1 every held start rebonded, so that the defect left the site at which it was made, or spread into the glass. A level to a charge that stayed includes that rearrangement, which needn't be undone when the carrier returns. With the passivant: In HSE06's charge −2 every held start rebonded, so that the defect left the site at which it was made, or spread into the glass. A level to a charge that stayed includes that rearrangement, which needn't be undone when the carrier returns.", "HSE06": -0.54, "HISS": -0.68, "r²SCAN": -0.81}, {"member": "25%: a dangling bond on Ga, backed by three N, with Al₀.₂₅Ga₀.₇₅N", "note": "At mid-gap HSE06 has the charge +1 when bare, and 0 with the passivant. Bare: In HSE06's charge −1 every held start rebonded, so that the defect left the site at which it was made, or spread into the glass. A level to a charge that stayed includes that rearrangement, which needn't be undone when the carrier returns. With the passivant: In HSE06's charge −2 every held start rebonded, so that the defect left the site at which it was made, or spread into the glass. A level to a charge that stayed includes that rearrangement, which needn't be undone when the carrier returns.", "HSE06": -0.7, "HISS": -0.82, "r²SCAN": -0.99}], "agreement": {"margin": 0.05, "all methods": {"on_each_member's_sign": {"agree": 2, "disagree": 0}, "on_each_pair's_order": {"agree": 1, "disagree": 0}}, "HISS against HSE06": {"on_each_member's_sign": {"agree": 2, "disagree": 0}, "on_each_pair's_order": {"agree": 1, "disagree": 0}, "mean_difference": -0.13, "mean_absolute_difference_as_percent_of_the_mean_size": 21.0, "mean_absolute_difference_in_changes_between_members_as_percent_of_their_mean_size": 12.5}, "r²SCAN against HSE06": {"on_each_member's_sign": {"agree": 2, "disagree": 0}, "on_each_pair's_order": {"agree": 1, "disagree": 0}, "mean_difference": -0.28, "mean_absolute_difference_as_percent_of_the_mean_size": 45.2, "mean_absolute_difference_in_changes_between_members_as_percent_of_their_mean_size": 12.5}}}, {"quantity": "the level 0/−1 with the passivant, in eV over the valence edge of the material that each member names", "methods_and_checks": [{"for": ["0%: a dangling bond on Ga, backed by three N, with GaN"], "about": "Plane-wave PAW DFT, with waves that fade out about a cutoff of 510 eV and end at 561, the one k-point (¼, ¼, ¼) and 0.01 eV of Gaussian smearing. The meta-GGA r²SCAN and the screened hybrid HSE06 each relaxed all the atoms, at a fixed lattice. The learned potential PET-MAD proposed the forms. Each defect is in its lowest held charge, and a group such as OH is whole unless a note says otherwise. A layer's band edges are calculated apart, in the same functional on a k-mesh, and lined up by the potential at its inner atoms. They are the bulk material's, and lack a thin layer's confinement, though a monolayer's are those of the lone sheet. A crystal's have r²SCAN's shift from spin–orbit coupling, which nothing else has, and a glass's lie in the tails of its bands. Against 10 measured activation energies of H₂'s reaction with dangling bonds and of the H's loss, with zero-point terms, HSE06 was 0.35 eV off on average (16% of their size). That missed our marks, but beat predicting no change between like cases. The others' mean misses were: HISS 0.36 eV (17%), r²SCAN 0.39 eV (18%). At the Si and Ge of a channel, its barriers counted from H₂ in the gas were on average 0.33 eV too low (21%), and its energies to free an H atom 0.48 eV too high (18%). Some of the measured barriers count from H₂ dissolved in the oxide, which could move that first error by 0.1 eV (6%) either way. Those are all in Si, SiGe, SiC or SiO₂, and no other material's, passivant's or step's energy was checked. r²SCAN's anharmonic X–H stretches were on average 2.6% from 12 measured ones, some of them on free surfaces. That failed our check, as it did no better between like cases than predicting no change. Against 10 measured levels of dangling bonds at Si and SiC under SiO₂, HSE06 was 0.58 eV off on average (28% of the gap). That failed our check, as it did no better between like cases than predicting no change. On Si its +1/0 levels were on average 0.31 eV too low (28%), and its 0/−1 levels 0.13 eV too high (12%). On SiC those of a C adatom over a second-layer C, which may not be the measured centre, were 2.01 eV too high (62%). On the hollow site, which was tried afterwards, its +1/0 level was 0.43 eV too low (13%), and its 0/−1 level 0.92 eV too high (28%). Against 46 measured levels of main-group defects in bulk crystals, placed in the middle of such stacks' channels, HSE06 gave a value for 43, and was 0.13 eV off on average (7% of the gap). That missed our marks, but beat predicting no change between like cases. Against 24 measured levels of transition metals placed likewise, HSE06 was 0.18 eV off on average (13% of the gap). That passed our check. Against 9 measured levels in insulators, which are less surely assigned, HSE06 gave a value for 7, and was 0.54 eV off on average (8% of the insulator's calculated gap), mostly too low. That missed our marks, but beat predicting no change between like cases. Against 36 measured valence offsets at insulators, HSE06 was 0.73 eV off on average (36% of their size), mostly too low. That missed our marks, but beat predicting no change between like cases. HSE06's isotropic hyperfine couplings were a median of 22% from 9 measured ones. That missed our marks, but beat predicting no change between like cases. For Si₃N₄ on the polar faces of GaN, the HSE06 barrier for holes from amorphous Si₃N₄ into GaN, at its (0001) face, is 0.10 eV (23%) over the median of 4 laboratories' measurements, which span 1.6 eV. For Si₃N₄ on the polar faces of GaN, the HSE06 barrier for holes from GaN into amorphous Si₃N₄, at its (000-1) face, is 0.51 eV (11% of the latter layer's calculated gap) under the median of 2 laboratories' measurements. At the nitride's K centre (a dangling bond on Si with three N behind it), HSE06 had the neutral's spin on that Si, as measured, at 6 of 6 sites, and the measured negative U at 2 of 6 sites (with no value at 1). The mean of its two levels was 1.22 eV too low (27% of the gap). This is no independent check. "}, {"for": ["25%: a dangling bond on Ga, backed by three N, with Al₀.₂₅Ga₀.₇₅N"], "about": "Plane-wave PAW DFT, with waves that fade out about a cutoff of 510 eV and end at 561, the one k-point (¼, ¼, ¼) and 0.01 eV of Gaussian smearing. The meta-GGA r²SCAN and the screened hybrid HSE06 each relaxed all the atoms, at a fixed lattice. The learned potential PET-MAD proposed the forms. Each defect is in its lowest held charge, and a group such as OH is whole unless a note says otherwise. A layer's band edges are calculated apart, in the same functional on a k-mesh, and lined up by the potential at its inner atoms. They are the bulk material's, and lack a thin layer's confinement, though a monolayer's are those of the lone sheet. A crystal's have r²SCAN's shift from spin–orbit coupling, which nothing else has, and a glass's lie in the tails of its bands. Against 10 measured activation energies of H₂'s reaction with dangling bonds and of the H's loss, with zero-point terms, HSE06 was 0.35 eV off on average (16% of their size). That missed our marks, but beat predicting no change between like cases. The others' mean misses were: HISS 0.36 eV (17%), r²SCAN 0.39 eV (18%). At the Si and Ge of a channel, its barriers counted from H₂ in the gas were on average 0.33 eV too low (21%), and its energies to free an H atom 0.48 eV too high (18%). Some of the measured barriers count from H₂ dissolved in the oxide, which could move that first error by 0.1 eV (6%) either way. Those are all in Si, SiGe, SiC or SiO₂, and no other material's, passivant's or step's energy was checked. r²SCAN's anharmonic X–H stretches were on average 2.6% from 12 measured ones, some of them on free surfaces. That failed our check, as it did no better between like cases than predicting no change. Against 10 measured levels of dangling bonds at Si and SiC under SiO₂, HSE06 was 0.58 eV off on average (28% of the gap). That failed our check, as it did no better between like cases than predicting no change. On Si its +1/0 levels were on average 0.31 eV too low (28%), and its 0/−1 levels 0.13 eV too high (12%). On SiC those of a C adatom over a second-layer C, which may not be the measured centre, were 2.01 eV too high (62%). On the hollow site, which was tried afterwards, its +1/0 level was 0.43 eV too low (13%), and its 0/−1 level 0.92 eV too high (28%). Against 46 measured levels of main-group defects in bulk crystals, placed in the middle of such stacks' channels, HSE06 gave a value for 43, and was 0.13 eV off on average (7% of the gap). That missed our marks, but beat predicting no change between like cases. Against 24 measured levels of transition metals placed likewise, HSE06 was 0.18 eV off on average (13% of the gap). That passed our check. Against 9 measured levels in insulators, which are less surely assigned, HSE06 gave a value for 7, and was 0.54 eV off on average (8% of the insulator's calculated gap), mostly too low. That missed our marks, but beat predicting no change between like cases. Against 36 measured valence offsets at insulators, HSE06 was 0.73 eV off on average (36% of their size), mostly too low. That missed our marks, but beat predicting no change between like cases. HSE06's isotropic hyperfine couplings were a median of 22% from 9 measured ones. That missed our marks, but beat predicting no change between like cases. For Si₃N₄ on the polar faces of Al₀.₂₅Ga₀.₇₅N, the HSE06 barrier for holes from Al₀.₂₅Ga₀.₇₅N into amorphous Si₃N₄, at its (0001) face, is 0.83 eV (19% of the latter layer's calculated gap) under one laboratory's measurement. For Si₃N₄ on the polar faces of Al₀.₂₅Ga₀.₇₅N, the HSE06 barrier for electrons from Al₀.₂₅Ga₀.₇₅N into amorphous Si₃N₄, at its (0001) face, is 0.70 eV (94%) over one laboratory's measurement. At the nitride's K centre (a dangling bond on Si with three N behind it), HSE06 had the neutral's spin on that Si, as measured, at 6 of 6 sites, and the measured negative U at 2 of 6 sites (with no value at 1). The mean of its two levels was 1.22 eV too low (27% of the gap). This is no independent check. "}], "members": [{"member": "0%: a dangling bond on Ga, backed by three N, with GaN", "note": "In HSE06 these two charges are never the lowest together. Bare: In HSE06's charge −1 every held start rebonded, so that the defect left the site at which it was made, or spread into the glass. A level to a charge that stayed includes that rearrangement, which needn't be undone when the carrier returns. With the passivant: In HSE06's charge −2 every held start rebonded, so that the defect left the site at which it was made, or spread into the glass. A level to a charge that stayed includes that rearrangement, which needn't be undone when the carrier returns.", "HSE06": 3.47, "HISS": 4.02, "TASK": 3.1, "r²SCAN": 2.76}, {"member": "25%: a dangling bond on Ga, backed by three N, with Al₀.₂₅Ga₀.₇₅N", "note": "In HSE06 these two charges are never the lowest together. Bare: In HSE06's charge −1 every held start rebonded, so that the defect left the site at which it was made, or spread into the glass. A level to a charge that stayed includes that rearrangement, which needn't be undone when the carrier returns. With the passivant: In HSE06's charge −2 every held start rebonded, so that the defect left the site at which it was made, or spread into the glass. A level to a charge that stayed includes that rearrangement, which needn't be undone when the carrier returns.", "HSE06": 3.7, "HISS": 4.26, "TASK": 3.34, "r²SCAN": 2.98}], "agreement": {"margin": 0.05, "HISS against HSE06": {"on_each_member's_sign": {"agree": 2, "disagree": 0}, "on_each_pair's_order": {"agree": 1, "disagree": 0}, "mean_difference": 0.555, "mean_absolute_difference_as_percent_of_the_mean_size": 15.5, "mean_absolute_difference_in_changes_between_members_as_percent_of_their_mean_size": 4.3}, "TASK against HSE06": {"on_each_member's_sign": {"agree": 2, "disagree": 0}, "on_each_pair's_order": {"agree": 1, "disagree": 0}, "mean_difference": -0.365, "mean_absolute_difference_as_percent_of_the_mean_size": 10.2, "mean_absolute_difference_in_changes_between_members_as_percent_of_their_mean_size": 4.3}, "r²SCAN against HSE06": {"on_each_member's_sign": {"agree": 2, "disagree": 0}, "on_each_pair's_order": {"agree": 1, "disagree": 0}, "mean_difference": -0.715, "mean_absolute_difference_as_percent_of_the_mean_size": 19.9, "mean_absolute_difference_in_changes_between_members_as_percent_of_their_mean_size": 4.3}}}, {"quantity": "the level 0/−2 with the passivant, in eV over the valence edge of the material that each member names", "methods_and_checks": [{"for": ["0%: a dangling bond on Ga, backed by three N, with GaN"], "about": "Plane-wave PAW DFT, with waves that fade out about a cutoff of 510 eV and end at 561, the one k-point (¼, ¼, ¼) and 0.01 eV of Gaussian smearing. The meta-GGA r²SCAN and the screened hybrid HSE06 each relaxed all the atoms, at a fixed lattice. The learned potential PET-MAD proposed the forms. Each defect is in its lowest held charge, and a group such as OH is whole unless a note says otherwise. A layer's band edges are calculated apart, in the same functional on a k-mesh, and lined up by the potential at its inner atoms. They are the bulk material's, and lack a thin layer's confinement, though a monolayer's are those of the lone sheet. A crystal's have r²SCAN's shift from spin–orbit coupling, which nothing else has, and a glass's lie in the tails of its bands. Against 10 measured activation energies of H₂'s reaction with dangling bonds and of the H's loss, with zero-point terms, HSE06 was 0.35 eV off on average (16% of their size). That missed our marks, but beat predicting no change between like cases. The others' mean misses were: HISS 0.36 eV (17%), r²SCAN 0.39 eV (18%). At the Si and Ge of a channel, its barriers counted from H₂ in the gas were on average 0.33 eV too low (21%), and its energies to free an H atom 0.48 eV too high (18%). Some of the measured barriers count from H₂ dissolved in the oxide, which could move that first error by 0.1 eV (6%) either way. Those are all in Si, SiGe, SiC or SiO₂, and no other material's, passivant's or step's energy was checked. r²SCAN's anharmonic X–H stretches were on average 2.6% from 12 measured ones, some of them on free surfaces. That failed our check, as it did no better between like cases than predicting no change. Against 10 measured levels of dangling bonds at Si and SiC under SiO₂, HSE06 was 0.58 eV off on average (28% of the gap). That failed our check, as it did no better between like cases than predicting no change. On Si its +1/0 levels were on average 0.31 eV too low (28%), and its 0/−1 levels 0.13 eV too high (12%). On SiC those of a C adatom over a second-layer C, which may not be the measured centre, were 2.01 eV too high (62%). On the hollow site, which was tried afterwards, its +1/0 level was 0.43 eV too low (13%), and its 0/−1 level 0.92 eV too high (28%). Against 46 measured levels of main-group defects in bulk crystals, placed in the middle of such stacks' channels, HSE06 gave a value for 43, and was 0.13 eV off on average (7% of the gap). That missed our marks, but beat predicting no change between like cases. Against 24 measured levels of transition metals placed likewise, HSE06 was 0.18 eV off on average (13% of the gap). That passed our check. Against 9 measured levels in insulators, which are less surely assigned, HSE06 gave a value for 7, and was 0.54 eV off on average (8% of the insulator's calculated gap), mostly too low. That missed our marks, but beat predicting no change between like cases. Against 36 measured valence offsets at insulators, HSE06 was 0.73 eV off on average (36% of their size), mostly too low. That missed our marks, but beat predicting no change between like cases. HSE06's isotropic hyperfine couplings were a median of 22% from 9 measured ones. That missed our marks, but beat predicting no change between like cases. For Si₃N₄ on the polar faces of GaN, the HSE06 barrier for holes from amorphous Si₃N₄ into GaN, at its (0001) face, is 0.10 eV (23%) over the median of 4 laboratories' measurements, which span 1.6 eV. For Si₃N₄ on the polar faces of GaN, the HSE06 barrier for holes from GaN into amorphous Si₃N₄, at its (000-1) face, is 0.51 eV (11% of the latter layer's calculated gap) under the median of 2 laboratories' measurements. At the nitride's K centre (a dangling bond on Si with three N behind it), HSE06 had the neutral's spin on that Si, as measured, at 6 of 6 sites, and the measured negative U at 2 of 6 sites (with no value at 1). The mean of its two levels was 1.22 eV too low (27% of the gap). This is no independent check. "}, {"for": ["25%: a dangling bond on Ga, backed by three N, with Al₀.₂₅Ga₀.₇₅N"], "about": "Plane-wave PAW DFT, with waves that fade out about a cutoff of 510 eV and end at 561, the one k-point (¼, ¼, ¼) and 0.01 eV of Gaussian smearing. The meta-GGA r²SCAN and the screened hybrid HSE06 each relaxed all the atoms, at a fixed lattice. The learned potential PET-MAD proposed the forms. Each defect is in its lowest held charge, and a group such as OH is whole unless a note says otherwise. A layer's band edges are calculated apart, in the same functional on a k-mesh, and lined up by the potential at its inner atoms. They are the bulk material's, and lack a thin layer's confinement, though a monolayer's are those of the lone sheet. A crystal's have r²SCAN's shift from spin–orbit coupling, which nothing else has, and a glass's lie in the tails of its bands. Against 10 measured activation energies of H₂'s reaction with dangling bonds and of the H's loss, with zero-point terms, HSE06 was 0.35 eV off on average (16% of their size). That missed our marks, but beat predicting no change between like cases. The others' mean misses were: HISS 0.36 eV (17%), r²SCAN 0.39 eV (18%). At the Si and Ge of a channel, its barriers counted from H₂ in the gas were on average 0.33 eV too low (21%), and its energies to free an H atom 0.48 eV too high (18%). Some of the measured barriers count from H₂ dissolved in the oxide, which could move that first error by 0.1 eV (6%) either way. Those are all in Si, SiGe, SiC or SiO₂, and no other material's, passivant's or step's energy was checked. r²SCAN's anharmonic X–H stretches were on average 2.6% from 12 measured ones, some of them on free surfaces. That failed our check, as it did no better between like cases than predicting no change. Against 10 measured levels of dangling bonds at Si and SiC under SiO₂, HSE06 was 0.58 eV off on average (28% of the gap). That failed our check, as it did no better between like cases than predicting no change. On Si its +1/0 levels were on average 0.31 eV too low (28%), and its 0/−1 levels 0.13 eV too high (12%). On SiC those of a C adatom over a second-layer C, which may not be the measured centre, were 2.01 eV too high (62%). On the hollow site, which was tried afterwards, its +1/0 level was 0.43 eV too low (13%), and its 0/−1 level 0.92 eV too high (28%). Against 46 measured levels of main-group defects in bulk crystals, placed in the middle of such stacks' channels, HSE06 gave a value for 43, and was 0.13 eV off on average (7% of the gap). That missed our marks, but beat predicting no change between like cases. Against 24 measured levels of transition metals placed likewise, HSE06 was 0.18 eV off on average (13% of the gap). That passed our check. Against 9 measured levels in insulators, which are less surely assigned, HSE06 gave a value for 7, and was 0.54 eV off on average (8% of the insulator's calculated gap), mostly too low. That missed our marks, but beat predicting no change between like cases. Against 36 measured valence offsets at insulators, HSE06 was 0.73 eV off on average (36% of their size), mostly too low. That missed our marks, but beat predicting no change between like cases. HSE06's isotropic hyperfine couplings were a median of 22% from 9 measured ones. That missed our marks, but beat predicting no change between like cases. For Si₃N₄ on the polar faces of Al₀.₂₅Ga₀.₇₅N, the HSE06 barrier for holes from Al₀.₂₅Ga₀.₇₅N into amorphous Si₃N₄, at its (0001) face, is 0.83 eV (19% of the latter layer's calculated gap) under one laboratory's measurement. For Si₃N₄ on the polar faces of Al₀.₂₅Ga₀.₇₅N, the HSE06 barrier for electrons from Al₀.₂₅Ga₀.₇₅N into amorphous Si₃N₄, at its (0001) face, is 0.70 eV (94%) over one laboratory's measurement. At the nitride's K centre (a dangling bond on Si with three N behind it), HSE06 had the neutral's spin on that Si, as measured, at 6 of 6 sites, and the measured negative U at 2 of 6 sites (with no value at 1). The mean of its two levels was 1.22 eV too low (27% of the gap). This is no independent check. "}], "members": [{"member": "0%: a dangling bond on Ga, backed by three N, with GaN", "note": "Bare: In HSE06's charge −1 every held start rebonded, so that the defect left the site at which it was made, or spread into the glass. A level to a charge that stayed includes that rearrangement, which needn't be undone when the carrier returns. With the passivant: In HSE06's charge −2 every held start rebonded, so that the defect left the site at which it was made, or spread into the glass. A level to a charge that stayed includes that rearrangement, which needn't be undone when the carrier returns.", "HSE06": 3.19, "HISS": 3.65, "TASK": 2.84, "r²SCAN": 2.56}, {"member": "25%: a dangling bond on Ga, backed by three N, with Al₀.₂₅Ga₀.₇₅N", "note": "Bare: In HSE06's charge −1 every held start rebonded, so that the defect left the site at which it was made, or spread into the glass. A level to a charge that stayed includes that rearrangement, which needn't be undone when the carrier returns. With the passivant: In HSE06's charge −2 every held start rebonded, so that the defect left the site at which it was made, or spread into the glass. A level to a charge that stayed includes that rearrangement, which needn't be undone when the carrier returns.", "HSE06": 3.4, "HISS": 3.88, "TASK": 3.06, "r²SCAN": 2.76}], "agreement": {"margin": 0.05, "HISS against HSE06": {"on_each_member's_sign": {"agree": 2, "disagree": 0}, "on_each_pair's_order": {"agree": 1, "disagree": 0}, "mean_difference": 0.47, "mean_absolute_difference_as_percent_of_the_mean_size": 14.3, "mean_absolute_difference_in_changes_between_members_as_percent_of_their_mean_size": 9.5}, "TASK against HSE06": {"on_each_member's_sign": {"agree": 2, "disagree": 0}, "on_each_pair's_order": {"agree": 1, "disagree": 0}, "mean_difference": -0.345, "mean_absolute_difference_as_percent_of_the_mean_size": 10.5, "mean_absolute_difference_in_changes_between_members_as_percent_of_their_mean_size": 4.8}, "r²SCAN against HSE06": {"on_each_member's_sign": {"agree": 2, "disagree": 0}, "on_each_pair's_order": {"agree": 1, "disagree": 0}, "mean_difference": -0.635, "mean_absolute_difference_as_percent_of_the_mean_size": 19.3, "mean_absolute_difference_in_changes_between_members_as_percent_of_their_mean_size": 4.8}}}, {"quantity": "the level −1/−2 with the passivant, in eV over the valence edge of the material that each member names", "methods_and_checks": [{"for": ["0%: a dangling bond on Ga, backed by three N, with GaN"], "about": "Plane-wave PAW DFT, with waves that fade out about a cutoff of 510 eV and end at 561, the one k-point (¼, ¼, ¼) and 0.01 eV of Gaussian smearing. The meta-GGA r²SCAN and the screened hybrid HSE06 each relaxed all the atoms, at a fixed lattice. The learned potential PET-MAD proposed the forms. Each defect is in its lowest held charge, and a group such as OH is whole unless a note says otherwise. A layer's band edges are calculated apart, in the same functional on a k-mesh, and lined up by the potential at its inner atoms. They are the bulk material's, and lack a thin layer's confinement, though a monolayer's are those of the lone sheet. A crystal's have r²SCAN's shift from spin–orbit coupling, which nothing else has, and a glass's lie in the tails of its bands. Against 10 measured activation energies of H₂'s reaction with dangling bonds and of the H's loss, with zero-point terms, HSE06 was 0.35 eV off on average (16% of their size). That missed our marks, but beat predicting no change between like cases. The others' mean misses were: HISS 0.36 eV (17%), r²SCAN 0.39 eV (18%). At the Si and Ge of a channel, its barriers counted from H₂ in the gas were on average 0.33 eV too low (21%), and its energies to free an H atom 0.48 eV too high (18%). Some of the measured barriers count from H₂ dissolved in the oxide, which could move that first error by 0.1 eV (6%) either way. Those are all in Si, SiGe, SiC or SiO₂, and no other material's, passivant's or step's energy was checked. r²SCAN's anharmonic X–H stretches were on average 2.6% from 12 measured ones, some of them on free surfaces. That failed our check, as it did no better between like cases than predicting no change. Against 10 measured levels of dangling bonds at Si and SiC under SiO₂, HSE06 was 0.58 eV off on average (28% of the gap). That failed our check, as it did no better between like cases than predicting no change. On Si its +1/0 levels were on average 0.31 eV too low (28%), and its 0/−1 levels 0.13 eV too high (12%). On SiC those of a C adatom over a second-layer C, which may not be the measured centre, were 2.01 eV too high (62%). On the hollow site, which was tried afterwards, its +1/0 level was 0.43 eV too low (13%), and its 0/−1 level 0.92 eV too high (28%). Against 46 measured levels of main-group defects in bulk crystals, placed in the middle of such stacks' channels, HSE06 gave a value for 43, and was 0.13 eV off on average (7% of the gap). That missed our marks, but beat predicting no change between like cases. Against 24 measured levels of transition metals placed likewise, HSE06 was 0.18 eV off on average (13% of the gap). That passed our check. Against 9 measured levels in insulators, which are less surely assigned, HSE06 gave a value for 7, and was 0.54 eV off on average (8% of the insulator's calculated gap), mostly too low. That missed our marks, but beat predicting no change between like cases. Against 36 measured valence offsets at insulators, HSE06 was 0.73 eV off on average (36% of their size), mostly too low. That missed our marks, but beat predicting no change between like cases. HSE06's isotropic hyperfine couplings were a median of 22% from 9 measured ones. That missed our marks, but beat predicting no change between like cases. For Si₃N₄ on the polar faces of GaN, the HSE06 barrier for holes from amorphous Si₃N₄ into GaN, at its (0001) face, is 0.10 eV (23%) over the median of 4 laboratories' measurements, which span 1.6 eV. For Si₃N₄ on the polar faces of GaN, the HSE06 barrier for holes from GaN into amorphous Si₃N₄, at its (000-1) face, is 0.51 eV (11% of the latter layer's calculated gap) under the median of 2 laboratories' measurements. At the nitride's K centre (a dangling bond on Si with three N behind it), HSE06 had the neutral's spin on that Si, as measured, at 6 of 6 sites, and the measured negative U at 2 of 6 sites (with no value at 1). The mean of its two levels was 1.22 eV too low (27% of the gap). This is no independent check. "}, {"for": ["25%: a dangling bond on Ga, backed by three N, with Al₀.₂₅Ga₀.₇₅N"], "about": "Plane-wave PAW DFT, with waves that fade out about a cutoff of 510 eV and end at 561, the one k-point (¼, ¼, ¼) and 0.01 eV of Gaussian smearing. The meta-GGA r²SCAN and the screened hybrid HSE06 each relaxed all the atoms, at a fixed lattice. The learned potential PET-MAD proposed the forms. Each defect is in its lowest held charge, and a group such as OH is whole unless a note says otherwise. A layer's band edges are calculated apart, in the same functional on a k-mesh, and lined up by the potential at its inner atoms. They are the bulk material's, and lack a thin layer's confinement, though a monolayer's are those of the lone sheet. A crystal's have r²SCAN's shift from spin–orbit coupling, which nothing else has, and a glass's lie in the tails of its bands. Against 10 measured activation energies of H₂'s reaction with dangling bonds and of the H's loss, with zero-point terms, HSE06 was 0.35 eV off on average (16% of their size). That missed our marks, but beat predicting no change between like cases. The others' mean misses were: HISS 0.36 eV (17%), r²SCAN 0.39 eV (18%). At the Si and Ge of a channel, its barriers counted from H₂ in the gas were on average 0.33 eV too low (21%), and its energies to free an H atom 0.48 eV too high (18%). Some of the measured barriers count from H₂ dissolved in the oxide, which could move that first error by 0.1 eV (6%) either way. Those are all in Si, SiGe, SiC or SiO₂, and no other material's, passivant's or step's energy was checked. r²SCAN's anharmonic X–H stretches were on average 2.6% from 12 measured ones, some of them on free surfaces. That failed our check, as it did no better between like cases than predicting no change. Against 10 measured levels of dangling bonds at Si and SiC under SiO₂, HSE06 was 0.58 eV off on average (28% of the gap). That failed our check, as it did no better between like cases than predicting no change. On Si its +1/0 levels were on average 0.31 eV too low (28%), and its 0/−1 levels 0.13 eV too high (12%). On SiC those of a C adatom over a second-layer C, which may not be the measured centre, were 2.01 eV too high (62%). On the hollow site, which was tried afterwards, its +1/0 level was 0.43 eV too low (13%), and its 0/−1 level 0.92 eV too high (28%). Against 46 measured levels of main-group defects in bulk crystals, placed in the middle of such stacks' channels, HSE06 gave a value for 43, and was 0.13 eV off on average (7% of the gap). That missed our marks, but beat predicting no change between like cases. Against 24 measured levels of transition metals placed likewise, HSE06 was 0.18 eV off on average (13% of the gap). That passed our check. Against 9 measured levels in insulators, which are less surely assigned, HSE06 gave a value for 7, and was 0.54 eV off on average (8% of the insulator's calculated gap), mostly too low. That missed our marks, but beat predicting no change between like cases. Against 36 measured valence offsets at insulators, HSE06 was 0.73 eV off on average (36% of their size), mostly too low. That missed our marks, but beat predicting no change between like cases. HSE06's isotropic hyperfine couplings were a median of 22% from 9 measured ones. That missed our marks, but beat predicting no change between like cases. For Si₃N₄ on the polar faces of Al₀.₂₅Ga₀.₇₅N, the HSE06 barrier for holes from Al₀.₂₅Ga₀.₇₅N into amorphous Si₃N₄, at its (0001) face, is 0.83 eV (19% of the latter layer's calculated gap) under one laboratory's measurement. For Si₃N₄ on the polar faces of Al₀.₂₅Ga₀.₇₅N, the HSE06 barrier for electrons from Al₀.₂₅Ga₀.₇₅N into amorphous Si₃N₄, at its (0001) face, is 0.70 eV (94%) over one laboratory's measurement. At the nitride's K centre (a dangling bond on Si with three N behind it), HSE06 had the neutral's spin on that Si, as measured, at 6 of 6 sites, and the measured negative U at 2 of 6 sites (with no value at 1). The mean of its two levels was 1.22 eV too low (27% of the gap). This is no independent check. "}], "members": [{"member": "0%: a dangling bond on Ga, backed by three N, with GaN", "note": "In HSE06 these two charges are never the lowest together. Bare: In HSE06's charge −1 every held start rebonded, so that the defect left the site at which it was made, or spread into the glass. A level to a charge that stayed includes that rearrangement, which needn't be undone when the carrier returns. With the passivant: In HSE06's charge −2 every held start rebonded, so that the defect left the site at which it was made, or spread into the glass. A level to a charge that stayed includes that rearrangement, which needn't be undone when the carrier returns.", "HSE06": 2.91, "HISS": 3.27, "TASK": 2.59, "r²SCAN": 2.36}, {"member": "25%: a dangling bond on Ga, backed by three N, with Al₀.₂₅Ga₀.₇₅N", "note": "In HSE06 these two charges are never the lowest together. Bare: In HSE06's charge −1 every held start rebonded, so that the defect left the site at which it was made, or spread into the glass. A level to a charge that stayed includes that rearrangement, which needn't be undone when the carrier returns. With the passivant: In HSE06's charge −2 every held start rebonded, so that the defect left the site at which it was made, or spread into the glass. A level to a charge that stayed includes that rearrangement, which needn't be undone when the carrier returns.", "HSE06": 3.1, "HISS": 3.49, "TASK": 2.78, "r²SCAN": 2.54}], "agreement": {"margin": 0.05, "HISS against HSE06": {"on_each_member's_sign": {"agree": 2, "disagree": 0}, "on_each_pair's_order": {"agree": 1, "disagree": 0}, "mean_difference": 0.375, "mean_absolute_difference_as_percent_of_the_mean_size": 12.5, "mean_absolute_difference_in_changes_between_members_as_percent_of_their_mean_size": 15.8}, "TASK against HSE06": {"on_each_member's_sign": {"agree": 2, "disagree": 0}, "on_each_pair's_order": {"agree": 1, "disagree": 0}, "mean_difference": -0.32, "mean_absolute_difference_as_percent_of_the_mean_size": 10.6, "mean_absolute_difference_in_changes_between_members_as_percent_of_their_mean_size": 0.0}, "r²SCAN against HSE06": {"on_each_member's_sign": {"agree": 2, "disagree": 0}, "on_each_pair's_order": {"agree": 1, "disagree": 0}, "mean_difference": -0.555, "mean_absolute_difference_as_percent_of_the_mean_size": 18.5, "mean_absolute_difference_in_changes_between_members_as_percent_of_their_mean_size": 5.3}}}]}